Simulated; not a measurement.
{"formula": "YVO4", "space_group": "I4_1/amd", "property": "core-level shift in X-ray photoemission", "of": {"line": "O 1s", "reference": "IrO₂, in space group 136"}, "method": {"name": "r²SCAN without spin–orbit coupling, with a core electron taken out of one atom in a supercell of 48 atoms, and the valence electrons relaxed (ΔSCF). Our own script subtracts the reference crystal's result", "program": "VASP 6.6.1, with our DFT code and pydefect 0.10.1 for a charged supercell's images", "known_error": "In our tests on 16 lines of oxides with a gap, 11 shifts were 0.4 to 1.5 eV above the measured ones, by 1.1 on average, and the others, which were Ti's and those of the narrow-gap Bi₂O₂Se, were up to 0.8 below them."}, "notes": ["The hole leaves the supercell charged. The screening part includes a correction of +0.61 eV for its periodic images, with the electrons' permittivity of 3.7 to 4.5 that our DFT code gives in r²SCAN.", "Counted from the valence band's top, as the known error's measurements of such crystals are too, a shift tells as much of that top as of the atom's charge. Counted from the Fermi level, as most spectra are, the line would lie higher by up to that top's real distance from the conduction band. The top is r²SCAN's, whose error differs between kinds of state, so a small shift between two crystals with unlike tops may be the functional's.", "A positive shift is a higher binding energy than the reference's. The initial-state part is from the level's depth in the ground state, and the screening part is positive where the hole is screened less well than in the reference. Satellites, vibrations and surfaces are left out.", "The level's depth is from the crystal's own cell, and the screening part from two runs of the supercell with the same settings, with the hole and without. There the hole's atom is a species of its own, and the others may have softer PAW files.", "The reference was calculated at its measured structure.", "The remaining notes are on the crystal's structure and ground state.", "In our tests on thirteen oxides of pentavalent V, the gap in r²SCAN was from 13% narrower than the measured one to 30% wider, and more often wider."], "caution": "The crystal's structure or ground state is in some doubt; see the notes after the results.", "values": {"binding_energy_from_the_valence_band_top_eV": 527.85, "binding_energy_shift_eV": -2.15, "initial_state_part_eV": -3.57, "screening_part_eV": 1.41, "counted_from": "the valence band's top", "reference_counted_from": "the Fermi level"}, "structure": {"origin_choice": 2, "cell": {"a": 7.129, "c": 6.284}, "sites": [["Y", "4a", 0, 0.75, 0.125], ["V", "4b", 0, 0.25, 0.375], ["O", "16h", 0, 0.066, 0.2014]], "relaxed_in": "r²SCAN", "starting_structure": "a measured one from the Crystallography Open Database"}, "ground_state": {"method": "r²SCAN", "program": "our DFT code", "energy_above_hull_meV_per_atom": 0, "magnetic_order": "none"}, "notes_on_the_results": {"notes": ["The remaining notes are on the crystal's structure and ground state.", "Only estimates put some other structures of this formula higher, so one may still be lower. They rest on stored DFT results in our DFT code's r²SCAN and our DFT code's r²SCAN+rVV10, shifted by a fit to the scale of our DFT code's r²SCAN. Only the shift depends on structures that a learned potential relaxed."]}, "run_times": {"this_property": ["Our DFT code, r²SCAN DFPT permittivity and Born charges with their ground state (12 atoms, 4×4×4 k-mesh, 4×4×4 k-mesh for the density and further k-points of its own for the field's response): 7 s on 4 vCPUs (AMD EPYC).", "pydefect, image-charge correction: 2 s on 4 vCPUs (AMD EPYC).", "Its runs, timed or not, include those on its reference."]}}